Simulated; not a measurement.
{"formula": "LaAl3Ge3", "space_group": "R-3", "property": "electric field gradients and quadrupole couplings", "method": {"name": "r²SCAN", "program": "dft", "known_error": "In our tests on 74 crystals, 83 quadrupole couplings of various elements lay typically 10% from the measured ones, and within 25% four times in five, though small ones can be far off."}, "notes": ["The gradients are for atoms at rest. Vzz is the tensor's principal value of largest size. A coupling is the size of eQVzz/h, for the isotope's tabulated quadrupole moment Q (Stone, IAEA, INDC(NDS)-0833, 2021)."], "caution": "Some of these results are doubtful; see the notes after them.", "values": {"sites": {"La": {"Vzz_1e21_V_per_m2": -1.08, "asymmetry": 0.0, "isotope": "139La", "quadrupole_coupling_size_MHz": 5.4, "highest_NQR_line_MHz": 1.16}, "Al": {"Vzz_1e21_V_per_m2": 0.27, "asymmetry": 0.76, "Vzz_axis": "at 66° to its shortest bond (to Ge)", "isotope": "27Al", "quadrupole_coupling_size_MHz": 0.967, "highest_NQR_line_MHz": 0.266}, "Ge": {"Vzz_1e21_V_per_m2": 4.5, "asymmetry": 0.79, "isotope": "73Ge", "quadrupole_coupling_size_MHz": 21.3, "highest_NQR_line_MHz": 3.37}}}, "structure": {"cell": {"a": 7.246, "c": 21.744}, "sites": [["La", "6c", 0, 0, 0.1661], ["Al", "18f", 0.0015, 0.3347, 0.6245], ["Ge", "18f", -0.0007, 0.6706, 0.5876]], "relaxed_in": "r²SCAN", "starting_structure": "a calculated one from the Alexandria database"}, "ground_state": {"method": "r²SCAN", "program": "dft", "energy_above_hull_meV_per_atom": 9, "magnetic_order": "none"}, "notes_on_the_results": {"notes": ["By Löwdin's projections, Al's p orbital along the axis of Vzz holds 0.62 electrons, and the two across it 0.62 each on average. These counts move charge from anions to cations, so they compare only between sites with like neighbours, and to about 0.03 electron. In our tests an imbalance of under 0.2 electron followed the gradient poorly.", "At La and Ge, a coarser mesh of k-points may change the gradient by up to a quarter, or by 0.04 × 10²¹ V/m² where it is small.", "The remaining notes are on the crystal's structure and ground state.", "The ground state's bands, in r²SCAN, touch or overlap only slightly, and that functional can close a real gap."]}, "run_times": {"this_property": ["r²SCAN single point with electric field gradients, 2 runs (14 atoms): 12 s (320 k-points) and 15 s (675 k-points) on 16 vCPUs (AMD EPYC).", "r²SCAN single point (14 atoms, 320 k-points): 17 s on 16 vCPUs (AMD EPYC).", "Together these used 12 vCPU-minutes."]}}